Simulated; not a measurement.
{"formula": "NaLiCa2Cl6", "space_group": "R3", "property": "spin–orbit splittings at the band edges", "method": {"name": "r²SCAN with spin–orbit coupling", "program": "our DFT code", "known_error": "In our tests on 11 semiconductors with no atom heavier than tellurium, r²SCAN's split-off energies were typically 5% under the measured ones (in Carrier and Wei, arXiv:cond-mat/0403409), while its gaps are usually too narrow, and its spin splittings have had only one test against measurement (Sakano et al., arXiv:1205.3005)."}, "notes": ["The bands, and so the gap, were made self-consistent with spin–orbit coupling, with no atom moved.", "The remaining notes are on the crystal's structure and ground state.", "The gap of a halide in r²SCAN+rVV10 is typically 25 to 35% too narrow, by our tests."], "caution": "Some of these results are doubtful; see the notes after them.", "structure": {"cell": {"a": 6.757, "c": 18.404}, "sites": [["Na", "3a", 0, 0, 0], ["Li", "3a", 0, 0, 0.4974], ["Ca", "3a", 0, 0, 0.3008], ["Ca", "3a", 0, 0, 0.8036], ["Cl", "9b", -0.0017, 0.699, 0.402], ["Cl", "9b", 0.0258, 0.3403, 0.5651]], "relaxed_in": "r²SCAN+rVV10", "starting_structure": "a calculated one from the Alexandria database"}, "values": {"r²SCAN_gap_without_the_coupling_eV": 6.54, "r²SCAN_gap_with_the_coupling_eV": 6.52, "valence_top_at": "Γ", "conduction_bottom_at": "Γ", "valence_spin_splitting_meV": 0, "valence_spin_splitting_coefficient_α_eV_Å": "under 0.05", "conduction_spin_splitting_meV": 0, "conduction_spin_splitting_coefficient_α_eV_Å": "under 0.05"}, "ground_state": {"method": "r²SCAN+rVV10", "program": "our DFT code", "energy_above_hull_meV_per_atom": 21, "magnetic_order": "none"}, "repeats": [{"of": "a study of the band edges with spin–orbit coupling", "report": ["VASP calculated the crystal again in r²SCAN with spin–orbit coupling, self-consistently and with no atom moved. VASP's levels were taken at the k-points of our DFT code's edges. The bands without the coupling are our DFT code's, and so is the finding of which levels have opposed spins.", "Band gap with the coupling: 6.52 eV, direct, at Γ.", "Without the coupling, the valence edge at Γ has three levels within 53 meV. With it, the second pair of levels there lies 41 meV lower than the first, and the third 143 meV lower. The closest fit to one threefold level has a split-off energy of 115 meV. That doesn't count as a value, since without the coupling another level lies only 268 meV beyond them, and may be among those pairs.", "Without the coupling, the conduction edge isn't a threefold level that lies clear of the other bands, so it gets no split-off energy.", "Spins at the valence edge: the band's two branches lie within 1 meV of each other. Near Γ they have no splitting that is linear in k, or one with a coefficient under 0.05 eV Å. The fit gives about 0.011, which is too small for this tool to resolve.", "Spins at the conduction edge: the band's two branches lie within 1 meV of each other. Near Γ they have no splitting that is linear in k, or one with a coefficient under 0.05 eV Å."]}], "notes_on_the_results": {"notes": ["Without the coupling, the valence edge at Γ has three levels within 53 meV. With it, the second pair of levels there lies 41 meV lower than the first, and the third 142 meV lower. The closest fit to one threefold level has a split-off energy of 114 meV. That doesn't count as a value, since without the coupling another level lies only 268 meV beyond them, and may be among those pairs.", "Without the coupling, the conduction edge isn't a threefold level that lies clear of the other bands, so it gets no split-off energy.", "Spins at the valence edge: the band's two branches lie within 1 meV of each other. Near Γ they have no splitting that is linear in k, or one with a coefficient under 0.05 eV Å. The fit gives about 0.007, which is too small to be resolved here.", "Spins at the conduction edge: the band's two branches lie within 1 meV of each other. Near Γ they have no splitting that is linear in k, or one with a coefficient under 0.05 eV Å."]}, "run_times": {"this_property": ["Our DFT code, r²SCAN single point, 2 runs (10 atoms): 4 s (50 k-points) and 16 s (196 k-points) on 4 vCPUs.", "Our DFT code, r²SCAN single point with band energies, 2 runs (10 atoms, 50 k-points): 8 s (bands at 40 k-points) and 9 s (bands at 3 k-points) on 4 vCPUs.", "Our DFT code, r²SCAN+SOC single point with band energies (10 atoms, 50 k-points, with a search for the band edges over many further k-points): 13 s on 16 vCPUs (AMD EPYC).", "Together these used 5.9 vCPU-minutes."]}}